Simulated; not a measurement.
{"formula": "AgSnF5", "space_group": "C2/c", "property": "band gap", "method": {"name": "HSE06, without phonons or spin–orbit coupling, but for the values that name the coupling", "program": "dft", "known_error": "In our tests on 80 compounds of Cu or Ag, HSE06 missed the measured gap by 0.35 eV on average, and was usually too narrow."}, "notes": ["The change that spin–orbit coupling makes to the gap is from HSE06 made self-consistent with it."], "values": {"band_gap_eV": 3.27, "gap_type": "direct", "valence_top_at": "Γ", "conduction_bottom_at": "Γ", "least_direct_gap_eV": 3.27, "band_gap_with_spin_orbit_eV": 3.19, "least_direct_gap_with_spin_orbit_eV": 3.19}, "structure": {"cell": {"a": 9.198, "b": 6.723, "c": 8.168, "beta": 113.83}, "sites": [["Ag", "4e", 0, 0.4852, 0.25], ["Sn", "4a", 0, 0, 0], ["F", "4e", 0, 0.0305, 0.25], ["F", "8f", 0.0453, 0.2842, 1.003], ["F", "8f", 0.2248, 0.0605, 0.6089]], "relaxed_in": "r²SCAN", "starting_structure": "a calculated one from the Alexandria database"}, "ground_state": {"method": "r²SCAN", "program": "dft", "energy_above_hull_meV_per_atom": 2, "band_gap_eV": 1.84, "band_gap_with_spin_orbit_eV": 1.76, "magnetic_order": "none"}, "run_times": {"this_property": ["HSE06 single point with band energies (14 atoms, 48 k-points, bands at 3 k-points): 23 s on 16 vCPUs (AMD EPYC).", "HSE06 single point (14 atoms, 18 k-points): 8 s on 16 vCPUs (AMD EPYC).", "HSE06+SOC single point (14 atoms, 18 k-points): 65 s on 16 vCPUs (AMD EPYC).", "Together these used 26 vCPU-minutes."]}}